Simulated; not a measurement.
{"series": "A free film of a compound in the phase tetragonal (P4₂/nmc) with (101) faces, 6 layers of cations thick, at its crystal's own lattice, with 2 × (H2O taken up) on each face of the cell, doped with 1 × (2 La for the host's cation and 1 O vacancy) in the cell", "what_changes": "the compound", "about": "These values are gathered from the members' own records, and the series may have further members that aren't given here. A pair of members is compared in the methods that have both. The methods disagree on it if two put it in opposite orders, each by more than any stated margin, and it's otherwise too close to tell if one is within that margin. Signs are counted likewise. A percentage is null where the mean size is within the margin. Agreement between methods doesn't show that they're right.", "quantities": [{"quantity": "the segregation energy from the middle to the second layer, in eV for each atom of the first-named dopant", "methods_and_checks": ["Single points, in VASP unless another code is named, on r²SCAN+rVV10 structures that the learned potential PET-MAD searched, at 0 K with static nuclei. One-shot HSE06 is HSE06's energy and levels on r²SCAN+rVV10's orbitals, without self-consistency. Each member is in the lowest form that was found to keep its phase and its dopants' depth, and their sites in those needn't be alike. r²SCAN+rVV10's segregation energies, against 4 estimated from annealed surfaces (Y in ZrO2 and Al2O3, Ca in MgO and Mg in Al2O3): 143% off on average (our mark is 50%), and 3 are too large in size; 4 of 4 have the right sign. This missed our marks. Their trends across dopants, and the solution energies, are unchecked. A search with twice the effort, from another seed, found a lower form, by over 0.05 eV a cell, in 3 of 35 of the dopants' depths that keep their phase. The largest gain was 1.05 eV a cell, or 70% of their mean solution energy."], "members": [{"member": "HfO2", "note": "The film leaves its phase with the dopants in the top layer, so no value here counts from that. The undoped film may have such a lower form too, whether or not its own record has found one, so this doesn't show that the dopants cause it.", "r²SCAN+rVV10": -0.089, "r²SCAN": -0.129, "PBEsol": 0.028, "LDA": 0.16, "one-shot HSE06": -0.121}, {"member": "ZrO2", "note": "Its record lists doubts.", "r²SCAN+rVV10": -0.301, "r²SCAN": -0.227, "PBEsol": -0.325, "LDA": -0.471, "one-shot HSE06": -0.222}, {"member": "Hf0.5Zr0.5O2", "note": "Its record lists doubts. With the dopants in the middle, a lower form only narrowly fails our mark for keeping the phase, so no value here counts from there."}], "agreement": {"margin": 0.03, "all methods": {"on_each_member's_sign": {"agree": 1, "disagree": 1}, "on_each_pair's_order": {"agree": 1, "disagree": 0}}, "r²SCAN against r²SCAN+rVV10": {"on_each_member's_sign": {"agree": 2, "disagree": 0}, "on_each_pair's_order": {"agree": 1, "disagree": 0}, "mean_difference": 0.017, "mean_absolute_difference_as_percent_of_the_mean_size": 29.2, "mean_absolute_difference_in_changes_between_members_as_percent_of_their_mean_size": 53.8}, "PBEsol against r²SCAN+rVV10": {"on_each_member's_sign": {"agree": 1, "disagree": 0, "too_close_to_tell": 1}, "on_each_pair's_order": {"agree": 1, "disagree": 0}, "mean_difference": 0.0465, "mean_absolute_difference_as_percent_of_the_mean_size": 36.2, "mean_absolute_difference_in_changes_between_members_as_percent_of_their_mean_size": 66.5}, "LDA against r²SCAN+rVV10": {"on_each_member's_sign": {"agree": 1, "disagree": 1}, "on_each_pair's_order": {"agree": 1, "disagree": 0}, "mean_difference": 0.0395, "mean_absolute_difference_as_percent_of_the_mean_size": 107.4, "mean_absolute_difference_in_changes_between_members_as_percent_of_their_mean_size": 197.6}, "one-shot HSE06 against r²SCAN+rVV10": {"on_each_member's_sign": {"agree": 2, "disagree": 0}, "on_each_pair's_order": {"agree": 1, "disagree": 0}, "mean_difference": 0.0235, "mean_absolute_difference_as_percent_of_the_mean_size": 28.5, "mean_absolute_difference_in_changes_between_members_as_percent_of_their_mean_size": 52.4}}}, {"quantity": "the segregation energy from the second to the top layer, in eV for each atom of the first-named dopant", "methods_and_checks": ["Single points, in VASP unless another code is named, on r²SCAN+rVV10 structures that the learned potential PET-MAD searched, at 0 K with static nuclei. One-shot HSE06 is HSE06's energy and levels on r²SCAN+rVV10's orbitals, without self-consistency. Each member is in the lowest form that was found to keep its phase and its dopants' depth, and their sites in those needn't be alike. r²SCAN+rVV10's segregation energies, against 4 estimated from annealed surfaces (Y in ZrO2 and Al2O3, Ca in MgO and Mg in Al2O3): 143% off on average (our mark is 50%), and 3 are too large in size; 4 of 4 have the right sign. This missed our marks. Their trends across dopants, and the solution energies, are unchecked. A search with twice the effort, from another seed, found a lower form, by over 0.05 eV a cell, in 3 of 35 of the dopants' depths that keep their phase. The largest gain was 1.05 eV a cell, or 70% of their mean solution energy."], "members": [{"member": "HfO2", "note": "The film leaves its phase with the dopants in the top layer, so no value here counts from that. The undoped film may have such a lower form too, whether or not its own record has found one, so this doesn't show that the dopants cause it."}, {"member": "ZrO2", "note": "Its record lists doubts.", "r²SCAN+rVV10": -0.448, "r²SCAN": -0.436, "PBEsol": -0.375, "LDA": -0.415, "one-shot HSE06": -0.461}, {"member": "Hf0.5Zr0.5O2", "note": "Its record lists doubts. With the dopants in the middle, a lower form only narrowly fails our mark for keeping the phase, so no value here counts from there.", "r²SCAN+rVV10": -0.478, "r²SCAN": -0.441, "PBEsol": -0.349, "LDA": -0.366, "one-shot HSE06": -0.427}], "agreement": {"margin": 0.03, "all methods": {"on_each_member's_sign": {"agree": 2, "disagree": 0}, "on_each_pair's_order": {"agree": 0, "disagree": 0, "too_close_to_tell": 1}}, "r²SCAN against r²SCAN+rVV10": {"on_each_member's_sign": {"agree": 2, "disagree": 0}, "on_each_pair's_order": {"agree": 0, "disagree": 0, "too_close_to_tell": 1}, "mean_difference": 0.0245, "mean_absolute_difference_as_percent_of_the_mean_size": 5.3, "mean_absolute_difference_in_changes_between_members_as_percent_of_their_mean_size": null}, "PBEsol against r²SCAN+rVV10": {"on_each_member's_sign": {"agree": 2, "disagree": 0}, "on_each_pair's_order": {"agree": 0, "disagree": 0, "too_close_to_tell": 1}, "mean_difference": 0.101, "mean_absolute_difference_as_percent_of_the_mean_size": 21.8, "mean_absolute_difference_in_changes_between_members_as_percent_of_their_mean_size": null}, "LDA against r²SCAN+rVV10": {"on_each_member's_sign": {"agree": 2, "disagree": 0}, "on_each_pair's_order": {"agree": 0, "disagree": 0, "too_close_to_tell": 1}, "mean_difference": 0.0725, "mean_absolute_difference_as_percent_of_the_mean_size": 15.7, "mean_absolute_difference_in_changes_between_members_as_percent_of_their_mean_size": null}, "one-shot HSE06 against r²SCAN+rVV10": {"on_each_member's_sign": {"agree": 2, "disagree": 0}, "on_each_pair's_order": {"agree": 0, "disagree": 0, "too_close_to_tell": 1}, "mean_difference": 0.019, "mean_absolute_difference_as_percent_of_the_mean_size": 6.9, "mean_absolute_difference_in_changes_between_members_as_percent_of_their_mean_size": null}}}, {"quantity": "the solution energy in the middle, against the dopants' and the host's own compounds, in eV for each atom of the first-named dopant", "methods_and_checks": ["Single points, in VASP unless another code is named, on r²SCAN+rVV10 structures that the learned potential PET-MAD searched, at 0 K with static nuclei. One-shot HSE06 is HSE06's energy and levels on r²SCAN+rVV10's orbitals, without self-consistency. Each member is in the lowest form that was found to keep its phase and its dopants' depth, and their sites in those needn't be alike. r²SCAN+rVV10's segregation energies, against 4 estimated from annealed surfaces (Y in ZrO2 and Al2O3, Ca in MgO and Mg in Al2O3): 143% off on average (our mark is 50%), and 3 are too large in size; 4 of 4 have the right sign. This missed our marks. Their trends across dopants, and the solution energies, are unchecked. A search with twice the effort, from another seed, found a lower form, by over 0.05 eV a cell, in 3 of 35 of the dopants' depths that keep their phase. The largest gain was 1.05 eV a cell, or 70% of their mean solution energy."], "members": [{"member": "HfO2", "note": "The film leaves its phase with the dopants in the top layer, so no value here counts from that. The undoped film may have such a lower form too, whether or not its own record has found one, so this doesn't show that the dopants cause it.", "r²SCAN+rVV10": -0.048, "r²SCAN": -0.106, "PBEsol": -0.176, "LDA": -0.168, "one-shot HSE06": -0.192}, {"member": "ZrO2", "note": "Its record lists doubts.", "r²SCAN+rVV10": 0.17, "r²SCAN": 0.11, "PBEsol": -0.003, "LDA": 0.014, "one-shot HSE06": -0.019}, {"member": "Hf0.5Zr0.5O2", "note": "Its record lists doubts. With the dopants in the middle, a lower form only narrowly fails our mark for keeping the phase, so no value here counts from there."}], "agreement": {"margin": 0.03, "all methods": {"on_each_member's_sign": {"agree": 1, "disagree": 0, "too_close_to_tell": 1}, "on_each_pair's_order": {"agree": 1, "disagree": 0}}, "r²SCAN against r²SCAN+rVV10": {"on_each_member's_sign": {"agree": 2, "disagree": 0}, "on_each_pair's_order": {"agree": 1, "disagree": 0}, "mean_difference": -0.059, "mean_absolute_difference_as_percent_of_the_mean_size": 54.1, "mean_absolute_difference_in_changes_between_members_as_percent_of_their_mean_size": 0.9}, "PBEsol against r²SCAN+rVV10": {"on_each_member's_sign": {"agree": 1, "disagree": 0, "too_close_to_tell": 1}, "on_each_pair's_order": {"agree": 1, "disagree": 0}, "mean_difference": -0.151, "mean_absolute_difference_as_percent_of_the_mean_size": 138.1, "mean_absolute_difference_in_changes_between_members_as_percent_of_their_mean_size": 20.6}, "LDA against r²SCAN+rVV10": {"on_each_member's_sign": {"agree": 1, "disagree": 0, "too_close_to_tell": 1}, "on_each_pair's_order": {"agree": 1, "disagree": 0}, "mean_difference": -0.138, "mean_absolute_difference_as_percent_of_the_mean_size": 126.6, "mean_absolute_difference_in_changes_between_members_as_percent_of_their_mean_size": 16.5}, "one-shot HSE06 against r²SCAN+rVV10": {"on_each_member's_sign": {"agree": 1, "disagree": 0, "too_close_to_tell": 1}, "on_each_pair's_order": {"agree": 1, "disagree": 0}, "mean_difference": -0.167, "mean_absolute_difference_as_percent_of_the_mean_size": 152.8, "mean_absolute_difference_in_changes_between_members_as_percent_of_their_mean_size": 20.6}}}, {"quantity": "the solution energy in the top layer, against the dopants' and the host's own compounds, in eV for each atom of the first-named dopant", "methods_and_checks": ["Single points, in VASP unless another code is named, on r²SCAN+rVV10 structures that the learned potential PET-MAD searched, at 0 K with static nuclei. One-shot HSE06 is HSE06's energy and levels on r²SCAN+rVV10's orbitals, without self-consistency. Each member is in the lowest form that was found to keep its phase and its dopants' depth, and their sites in those needn't be alike. r²SCAN+rVV10's segregation energies, against 4 estimated from annealed surfaces (Y in ZrO2 and Al2O3, Ca in MgO and Mg in Al2O3): 143% off on average (our mark is 50%), and 3 are too large in size; 4 of 4 have the right sign. This missed our marks. Their trends across dopants, and the solution energies, are unchecked. A search with twice the effort, from another seed, found a lower form, by over 0.05 eV a cell, in 3 of 35 of the dopants' depths that keep their phase. The largest gain was 1.05 eV a cell, or 70% of their mean solution energy."], "members": [{"member": "HfO2", "note": "The film leaves its phase with the dopants in the top layer, so no value here counts from that. The undoped film may have such a lower form too, whether or not its own record has found one, so this doesn't show that the dopants cause it."}, {"member": "ZrO2", "note": "Its record lists doubts.", "r²SCAN+rVV10": -0.579, "r²SCAN": -0.553, "PBEsol": -0.703, "LDA": -0.872, "one-shot HSE06": -0.702}, {"member": "Hf0.5Zr0.5O2", "note": "Its record lists doubts. With the dopants in the middle, a lower form only narrowly fails our mark for keeping the phase, so no value here counts from there.", "r²SCAN+rVV10": -0.644, "r²SCAN": -0.625, "PBEsol": -0.629, "LDA": -0.709, "one-shot HSE06": -0.699}], "agreement": {"margin": 0.03, "all methods": {"on_each_member's_sign": {"agree": 2, "disagree": 0}, "on_each_pair's_order": {"agree": 0, "disagree": 1}}, "r²SCAN against r²SCAN+rVV10": {"on_each_member's_sign": {"agree": 2, "disagree": 0}, "on_each_pair's_order": {"agree": 1, "disagree": 0}, "mean_difference": 0.0225, "mean_absolute_difference_as_percent_of_the_mean_size": 3.7, "mean_absolute_difference_in_changes_between_members_as_percent_of_their_mean_size": 10.8}, "PBEsol against r²SCAN+rVV10": {"on_each_member's_sign": {"agree": 2, "disagree": 0}, "on_each_pair's_order": {"agree": 0, "disagree": 1}, "mean_difference": -0.0545, "mean_absolute_difference_as_percent_of_the_mean_size": 11.4, "mean_absolute_difference_in_changes_between_members_as_percent_of_their_mean_size": 213.8}, "LDA against r²SCAN+rVV10": {"on_each_member's_sign": {"agree": 2, "disagree": 0}, "on_each_pair's_order": {"agree": 0, "disagree": 1}, "mean_difference": -0.179, "mean_absolute_difference_as_percent_of_the_mean_size": 29.3, "mean_absolute_difference_in_changes_between_members_as_percent_of_their_mean_size": 350.8}, "one-shot HSE06 against r²SCAN+rVV10": {"on_each_member's_sign": {"agree": 2, "disagree": 0}, "on_each_pair's_order": {"agree": 0, "disagree": 0, "too_close_to_tell": 1}, "mean_difference": -0.089, "mean_absolute_difference_as_percent_of_the_mean_size": 14.6, "mean_absolute_difference_in_changes_between_members_as_percent_of_their_mean_size": 104.6}}}, {"quantity": "the change in the top's vacuum level over the bottom's, with the dopants in the top layer, in eV", "methods_and_checks": ["Single points, in VASP unless another code is named, on r²SCAN+rVV10 structures that the learned potential PET-MAD searched, at 0 K with static nuclei. One-shot HSE06 is HSE06's energy and levels on r²SCAN+rVV10's orbitals, without self-consistency. Each member is in the lowest form that was found to keep its phase and its dopants' depth, and their sites in those needn't be alike. It hasn't been checked against measurements. A search with twice the effort, from another seed, found a lower form, by over 0.05 eV a cell, in 3 of 35 of the dopants' depths that keep their phase. The largest gain was 1.05 eV a cell, or 70% of their mean solution energy. With hydrogen on the faces, the levels depend on which of several nearly tied arrangements is lowest. In 33 of our first 94 watered films with several forms, those within 0.1 eV of each other differed by over 0.5 eV in the vacuum's step, and by up to 1.9 eV, or 30% of an ionisation energy. A doped film often has several nearly tied forms, and which is lowest can change the vacuum's step by 1 eV, or as much as its whole size."], "members": [{"member": "HfO2", "note": "The film leaves its phase with the dopants in the top layer, so no value here counts from that. The undoped film may have such a lower form too, whether or not its own record has found one, so this doesn't show that the dopants cause it."}, {"member": "ZrO2", "note": "Its record lists doubts.", "r²SCAN+rVV10": -0.59, "r²SCAN": -0.59, "PBEsol": -0.57, "LDA": -0.55}, {"member": "Hf0.5Zr0.5O2", "note": "Its record lists doubts. With the dopants in the middle, a lower form only narrowly fails our mark for keeping the phase, so no value here counts from there.", "r²SCAN+rVV10": -0.92, "r²SCAN": -0.93, "PBEsol": -0.87, "LDA": -0.86}], "agreement": {"margin": 0.05, "all methods": {"on_each_member's_sign": {"agree": 2, "disagree": 0}, "on_each_pair's_order": {"agree": 1, "disagree": 0}}, "r²SCAN against r²SCAN+rVV10": {"on_each_member's_sign": {"agree": 2, "disagree": 0}, "on_each_pair's_order": {"agree": 1, "disagree": 0}, "mean_difference": -0.005, "mean_absolute_difference_as_percent_of_the_mean_size": 0.7, "mean_absolute_difference_in_changes_between_members_as_percent_of_their_mean_size": 3.0}, "PBEsol against r²SCAN+rVV10": {"on_each_member's_sign": {"agree": 2, "disagree": 0}, "on_each_pair's_order": {"agree": 1, "disagree": 0}, "mean_difference": 0.035, "mean_absolute_difference_as_percent_of_the_mean_size": 4.6, "mean_absolute_difference_in_changes_between_members_as_percent_of_their_mean_size": 9.1}, "LDA against r²SCAN+rVV10": {"on_each_member's_sign": {"agree": 2, "disagree": 0}, "on_each_pair's_order": {"agree": 1, "disagree": 0}, "mean_difference": 0.05, "mean_absolute_difference_as_percent_of_the_mean_size": 6.6, "mean_absolute_difference_in_changes_between_members_as_percent_of_their_mean_size": 6.1}}}]}